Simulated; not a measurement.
{"formula": "Sr2UPuN4", "space_group": "P2/m", "property": "band gap", "method": {"name": "HSE06, without phonons or spin–orbit coupling", "program": "dft", "known_error": "We have no test on such magnets, and in our tests on four magnetic dioxides of actinides HSE06 missed the measured gap by 0.3 eV on average."}, "notes": ["HSE06 with spin–orbit coupling isn't set up here for magnets.", "Spin–orbit coupling, which is left out, splits a partly filled f shell, and may change this gap markedly.", "The remaining notes are on the crystal's structure and ground state.", "A partly filled 5f shell has several states in r²SCAN, and a calculation can end in one that is up to 0.1 eV per atom above the lowest, with another gap and another ranking of the magnetic orders. In our tests, r²SCAN's volumes for metals with moments on uranium, plutonium or americium ran from 6% too small to 15% too large. In our tests against measurement, r²SCAN bound U₂N₃ too strongly, by 0.12 to 0.15 eV per atom, though it had UN's formation energy right.", "The ground state's moments on uranium and plutonium are the spins alone, without the orbital moments that spin–orbit coupling brings. The real moments on uranium and plutonium, and their order, may be quite different, and in many such metals they vanish.", "r²SCAN can give a metal moments that are too large, or that the real one lacks, and can choose the wrong order."], "caution": "The crystal's structure or ground state is in some doubt; see the notes after the results.", "structure": {"cell": {"a": 6.199, "b": 3.598, "c": 6.291, "beta": 108.73}, "sites": [["Sr", "1a", 0, 0, 0], ["Sr", "1e", 0.5, 0.5, 0], ["U", "1f", 0, 0.5, 0.5], ["Pu", "1g", 0.5, 0, 0.5], ["N", "2m", 0.2224, 0, 0.701], ["N", "2n", 0.2427, 0.5, 0.2994]], "relaxed_in": "r²SCAN", "starting_structure": "a calculated one from the Alexandria database"}, "values": {"band_gap_eV": 0.33, "gap_type": "direct", "valence_top_at": "Γ", "conduction_bottom_at": "Γ", "least_direct_gap_eV": 0.33, "band_gap_with_spin_orbit_eV": null}, "ground_state": {"method": "r²SCAN", "program": "dft", "energy_above_hull_meV_per_atom": 7, "band_gap_eV": 0.0, "band_gap_with_spin_orbit_eV": 0.0, "magnetic_order": "ferromagnetic", "kind_of_order_is_decided_in_this_method": false}, "notes_on_the_results": {"notes": ["Both edges belong to the majority spin.", "The remaining notes are on the crystal's structure and ground state.", "The magnetic order is undecided, since the lowest states are too close to rank with confidence.", "DFT can miss strong correlation in the 5f bands of uranium and plutonium, so the real states at the Fermi level may be quite different.", "Spin–orbit coupling takes the ground state's density of states at the Fermi level from 0.21 to 0.26 per eV per atom."]}, "run_times": {"this_property": ["HSE06 single point with band energies, 3 runs (8 atoms, 120 k-points, spin-polarised): from 4.8 min (bands at 10 k-points) to 19 min (bands at 5 k-points) on 16 vCPUs, summing to 37 min.", "PBEsol+U single point, 2 runs (8 atoms, 16 k-points, spin-polarised): 20 to 32 s each on 4 vCPUs (Intel Xeon).", "PBEsol+U search for the lowest filling of the orbitals (8 atoms, 16 k-points, spin-polarised, light settings): 40 s on 4 vCPUs (Intel Xeon).", "Together these used 10 vCPU-hours."]}}